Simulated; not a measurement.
{"formula": "K3BaCe2O6", "space_group": "C2/m", "property": "magnetic ordering temperature, exchange couplings and magnons", "method": {"name": "r²SCAN linear response, with a classical Monte Carlo", "program": "The DFT code and UppASD 6.0.2", "known_error": "Our tests had too few crystals with such spins to give its error, but a weak ferromagnet's temperature can be over ten times too high."}, "notes": ["These values belong to the calculated collinear order, which may well not be the real one, and another order would have others.", "The spins are turned slightly, with all the electrons free to relax, and the energy is mapped on E = −Σ J e·e over pairs of unit vectors, so a positive J favours parallel spins.", "The response is on a k-mesh of 448 points, with 132 empty bands and a smearing of 0.1 eV.", "The response leaves out the U with which the crystal was relaxed.", "The Curie–Weiss temperature is much rougher than an ordering temperature, and can have the wrong sign where couplings compete.", "The remaining notes are on the crystal's structure and ground state.", "r²SCAN+U can choose the wrong magnetic order, or give one to a crystal that really has none."], "caution": "Some of these results are doubtful; see the notes after them.", "structure": {"cell": {"a": 6.404, "b": 11.09, "c": 6.599, "beta": 109.07}, "sites": [["K", "2a", 0, 0, 0], ["K", "4g", 0, 0.3347, 0], ["Ba", "2d", 0, 0.5, 0.5], ["Ce", "4h", 0, 0.1668, 0.5], ["O", "4i", 0.1942, 0, 0.6952], ["O", "8j", 0.2492, 0.1857, 0.3061]], "relaxed_in": "r²SCAN+U (U = 1 eV on Ce)", "starting_structure": "a guess, made by putting other elements into another crystal's structure, and relaxing or resizing it with learned potentials"}, "values": {"curie_temperature_K": null}, "ground_state": {"method": "r²SCAN+U", "program": "dft", "energy_above_hull_meV_per_atom": 0, "magnetic_order": "ferromagnetic", "kind_of_order_is_decided_in_this_method": false}, "notes_on_the_results": {"notes": ["Because of the f moments of Ce, none of the figures below is given as a value.", "An oxide or a halide without a gap is often a false metal, whose couplings can be far from the real crystal's.", "In this calculation it is a metal. Its spins are Ce 0.50 μB, with what they induce around them. Spin–orbit coupling is left out, and the functional describes the f moments of Ce badly, so what follows may be far from the truth.", "The chief couplings in meV, each with the first atom's number of such neighbours: Ce–Ce +1.83 (3 at 3.70 Å), +0.02 (6 at 6.40 Å), +0.04 (3 at 7.39 Å).", "All of one atom's couplings add up to: Ce +5.77 meV. The model fades them out between 7 and 14 Å, and each sum is of the faded ones, though the chief couplings are given whole.", "In the model this order is stable against every small turn, so no spiral, canting or other order lies lower.", "In a classical Monte Carlo (UppASD) it orders at 9.9 K, against 22 K in mean field. In one direction its order has next to no stiffness, since its layers or chains are hardly coupled or since couplings cancel, and a lone layer or chain of such spins never quite orders. So the Monte Carlo's figure is only an estimate: the temperature at which the order spreads across the finite sample that was simulated, or across one of its layers. Whether and where the real crystal orders would depend on its anisotropy and on quantum fluctuations, which are left out. The Curie–Weiss temperature is +22 K.", "Magnons, by UppASD's linear spin-wave theory without anisotropy: their band is 45 meV wide, and the stiffness D of ħω = Dq² is 27 meV Å², the geometric mean of three principal values that run from 2.7 to 87. That is an exchange stiffness A of 0.05 pJ/m. The higher magnons would be broadened by the electrons' spin flips. The model holds these small moments at a fixed size, so its magnons may be far off.", "The remaining notes are on the crystal's structure and ground state.", "The magnetic order is undecided, since the lowest states are too close to rank with confidence.", "The ground state's Fermi level lies less than 0.1 eV above a gap of about 2.2 eV, with 1 electron between them for every 12 atoms, and less than 0.1 eV below a gap of about 1.0 eV, with 1 hole between them for every 12 atoms.", "The crystal comes out as a metal with its U, which suits insulators: a U favours moments, and an order of charges or orbitals that would open a gap can be missed."]}, "run_times": {"this_property": ["r²SCAN single point (12 atoms, 84 k-points, spin-polarised, light settings): 61 s on 4 vCPUs (Intel Xeon).", "r²SCAN single point with exchange couplings (12 atoms, 448 k-points, spin-polarised): 24 min on 16 vCPUs (Intel Xeon).", "UppASD, classical Heisenberg Monte Carlo temperature scan with the model's ground state and spin waves (2 spins and 108 couplings per cell, supercells of some thousands of spins): 47 s on 16 vCPUs (AMD EPYC).", "Together these used 6.6 vCPU-hours."]}}